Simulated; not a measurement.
{"formula": "Al7BN8", "space_group": "Cm", "property": "effective masses", "method": {"name": "r²SCAN without spin–orbit coupling or phonons, as the bare bands' conductivity masses, averaged over each edge's carriers at 300 K", "program": "The DFT code and BoltzTraP2 26.3.1", "known_error": "In our tests against HSE06 with spin–orbit coupling, r²SCAN's mean masses were 8% off for the electrons of 12 semiconductors and 13% off for the holes of nine, which were mostly too light."}, "notes": ["A carrier's mass is the harmonic mean over directions.", "The distance to the next band is the least at one k-point, among the states within 0.1 eV of the edge.", "The calculated cell is nearly 4 copies of a smaller one. That folds the bands, so the next band can be the same one, brought from another wavevector.", "The remaining notes are on the crystal's structure and ground state.", "The gap in r²SCAN is typically 20 to 30% too narrow, by our tests."], "values": {"electron_mass_mₑ": 0.46, "electron_masses_by_direction_mₑ": {"along b": 0.37, "at 10° from the normal to the ab plane": 0.4, "at 10° from a": 0.81}, "electron_density_of_states_mass_mₑ": 0.47, "effective_density_of_conduction_states_at_300_K_per_cm3": 8.1e+18, "distance_to_the_next_conduction_band_eV": 1.1, "hole_mass_mₑ": 1.3, "hole_masses_by_direction_mₑ": {"along a": 0.54, "along b": 3.5, "normal to the ab plane": 3.6}, "hole_density_of_states_mass_mₑ": 2.0, "effective_density_of_valence_states_at_300_K_per_cm3": 7.2e+19, "distance_to_the_next_valence_band_eV": 0.04}, "structure": {"cell": {"a": 9.765, "b": 6.091, "c": 7.182, "beta": 132.7}, "sites": [["Al", "2a", 0, 0, 0], ["Al", "2a", 0.0951, 0, 0.6771], ["Al", "2a", 0.5158, 0, 0.004], ["Al", "4b", 0.2637, 0.2519, 0.5113], ["Al", "4b", 0.3422, 0.2446, 0.1726], ["B", "2a", 0.5887, 0, 0.6741], ["N", "2a", 0.3235, 0, 0.0039], ["N", "2a", 0.4203, 0, 0.6709], ["N", "2a", 0.7938, 0, 0.9766], ["N", "2a", 0.9055, 0, 0.6749], ["N", "4b", 0.0727, 0.2707, 0.5221], ["N", "4b", 0.1504, 0.2458, 0.1743]], "relaxed_in": "r²SCAN", "starting_structure": "an ordered model of a disordered alloy, made by putting other elements into a structure from the Materials Project or the Crystallography Open Database and relaxing it with the learned potential PET-OMat"}, "ground_state": {"method": "r²SCAN", "program": "dft", "energy_above_hull_meV_per_atom": 136, "magnetic_order": "none"}, "run_times": {"this_property": ["r²SCAN single point with band energies, 5 runs (16 atoms, 4×4×4 k-mesh): from 7 s (bands at 262 k-points) to 10 s (bands at 320 k-points) on 16 vCPUs (AMD EPYC), summing to 43 s.", "BoltzTraP2, band interpolation and Boltzmann transport (16 atoms, 4 bands, 624 irreducible k-points): 7 s on 4 vCPUs (Intel Xeon).", "Together these used 12 vCPU-minutes."]}}